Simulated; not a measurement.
{"material": "amorphous SiO₂/largely crystalline HfO₂ with an oxide layer of 50% Nb and 50% P", "family": "dipole layers between amorphous silica and largely crystalline hafnia", "design": {"dopant": "P", "codopant": "Nb", "share": 50}, "added_cations_1e14_per_cm2": {"Nb": 3.63, "P": 3.63}, "method": "Learned potentials made this structure. NEP89 quenched the two films, and PET-MAD relaxed them, and then, with every mass set to 25 u, melted the middle of the stack at 5000 K, held it at 3200 K for 4.5 ps, cooled it to 1400 K in 9 ps and then to 100 K, and relaxed it. r²SCAN at 500 eV (PAW, Γ point, dipole correction) then relaxed it for up to 12 steps, towards 0.12 eV/Å. Atoms tagged 0 stayed where the potentials put them, and those tagged 2 moved as one body. The undoped stacks' and crystalline oxides' values were calculated beforehand in the DFT code, with the same PAW files. A threshold shift is the vacuum step of a blank, which is the same stack with a layer of HfO₂, less this stack's. In trials with P alone, no chain of bonds joined the silica to the hafnia in 3 of 16 cells. The shift of such a cell is that of two separate faces with the oxide between them, and not of a bonded gate stack.", "check_against_measurements": "This method missed its check: for six elements, differences between mean shifts were 0.32 V off, where 0.25 was allowed and predicting no change gives 0.44. That supports a large change's direction, and not its size. The other quantities are unchecked. No measured shift was compared for Nb. No measured shift was compared for P.", "limits": "There is no silicon channel, gate metal or fixed charge, and the layer was put at the interface by hand. The potentials have no explicit long-range electrostatics. PET-MAD's energies favour large dipoles more than r²SCAN's do, so it probably exaggerates differences between layers. The slab's free faces can set its gap. The melt's height is fixed by an assumed volume for each oxide, which the added thickness mostly repeats.", "note": "This is one small glass. Its step scatters from glass to glass by 0.6 to 1.2 V, depending on the layer, so only the mean of many is a prediction. A state's shares are as the DFT code divides it among the atoms, and another division would give other shares.", "zero_of_the_shifts": "The blank only adds HfO₂ to HfO₂, which should shift nothing, yet its vacuum step lies 0.26 ± 0.05 V from that of the stack with no layer, for an unknown cause. So the zero of these shifts is unsure by about that much, and those from the blank were mostly more negative than the measured ones.", "threshold_shift_of_all_cells_V": {"mean": -0.368, "standard_error": 0.099, "cells": 125, "mean_from_the_stack_with_no_layer": -0.098}, "r2SCAN": {"vacuum_step_hafnia_less_silica_eV": -1.009, "slab_gap_eV": 2.777, "highest_filled_state_shares": {"Si": 0.0, "O": 0.93, "Hf": 0.06, "P": 0.0, "Nb": 0.01}, "lowest_empty_state_shares": {"Si": 0.01, "O": 0.31, "Hf": 0.01, "P": 0.01, "Nb": 0.66}, "threshold_shift_V": 0.388, "largest_force_left_eV_per_angstrom": 0.111, "dopants": {"Nb": {"effective_coordination_number": 4.12, "oxygen_bond_angstrom": 1.886, "share_of_its_oxygens_on_Si": 0.24, "share_of_its_oxygens_on_Hf": 0.35}, "P": {"effective_coordination_number": 3.93, "oxygen_bond_angstrom": 1.535, "share_of_its_oxygens_on_Si": 0.2, "share_of_its_oxygens_on_Hf": 0.4}}, "Si_O_Si_bridges": 44, "oxygens_on_one_Si": 9, "O_O_bonds": 0}, "structure_from_the_learned_potentials": {"cell_angstrom": [10.5, 10.5, 30.0], "elements": "Si O O Si Si O O O O Si O O O Si O Si O Si O O O O Si O Si Si Si Si O O Si O O O Si Si Si Si O O O O Si O O O Si O O O O O O O O Si O O O O O O O O O Si O Si O Si O Si O O O Hf O O Hf O Hf Hf Hf O O Hf Hf O Hf O O O Hf O Hf O O O O O Hf Hf O O Hf O Hf O O O O O O Hf Hf O O Hf O O O O O Hf O Hf O O O Hf O Hf O O O Hf Hf O O Hf O O O O O O O P O Nb O Nb Nb O P O O O O Nb O O O P O O P O O O O O", "tags": "0111101011101010110111000111001100110100100001010011111111011110001000012122112121212112222112111121222122111121111221221211222222122112121121211111111111111111111111111111", "positions_angstrom": [[6.169, 8.598, 8.392], [0.735, 10.206, 11.537], [9.807, 3.19, 9.524], [9.85, 10.001, 10.77], [7.279, 8.069, 15.062], [3.147, 6.063, 6.633], [2.358, 5.11, 11.181], [7.966, 6.501, 5.89], [5.107, 8.302, 9.562], [7.785, 8.301, 12.039], [7.682, 4.692, 15.134], [3.481, 0.656, 8.053], [6.576, 4.839, 12.614], [1.668, 5.991, 7.323], [6.22, 8.625, 11.865], [1.436, 3.488, 6.024], [1.95, 9.102, 13.352], [0.886, 10.49, 13.168], [7.749, 8.847, 8.584], [1.387, 3.812, 13.32], [5.055, 1.181, 10.063], [1.331, 7.478, 11.274], [9.06, 3.06, 6.37], [9.16, 4.525, 7.014], [2.323, 1.757, 8.241], [9.358, 4.334, 10.539], [6.321, 4.823, 10.993], [1.393, 6.176, 10.324], [2.502, 4.258, 5.011], [5.231, 5.897, 5.233], [8.832, 7.866, 9.31], [7.772, 4.637, 10.305], [0.892, 1.212, 8.762], [1.892, 6.64, 8.803], [5.144, 7.744, 11.05], [10.443, 3.049, 13.131], [6.396, 6.218, 6.377], [2.319, 7.802, 12.527], [6.425, 4.864, 7.314], [9.197, 1.808, 7.403], [7.818, 7.703, 13.563], [5.918, 7.503, 7.233], [6.14, 3.351, 6.737], [2.119, 2.193, 6.688], [5.834, 2.175, 7.807], [2.999, 2.738, 9.416], [3.899, 4.96, 5.66], [3.8, 7.87, 11.882], [10.445, 3.09, 5.429], [4.702, 3.563, 5.988], [2.314, 6.413, 13.445], [3.657, 2.085, 12.007], [10.398, 5.547, 10.27], [9.54, 3.87, 12.08], [5.574, 6.212, 10.784], [4.194, 2.476, 10.524], [5.249, 3.7, 10.594], [9.172, 0.721, 9.934], [7.493, 2.953, 5.855], [3.869, 4.224, 13.428], [8.223, 7.336, 10.766], [10.078, 8.805, 9.682], [0.011, 1.509, 12.882], [9.209, 6.753, 8.221], [0.376, 6.528, 6.403], [5.028, 0.92, 8.471], [8.713, 9.598, 11.875], [9.854, 1.72, 8.886], [5.696, 10.062, 7.971], [9.309, 6.097, 6.773], [1.32, 4.409, 7.384], [2.496, 4.923, 12.822], [7.365, 10.161, 23.171], [7.129, 8.666, 19.243], [2.111, 2.425, 24.937], [5.615, 3.797, 23.462], [3.739, 6.972, 16.761], [2.168, 8.847, 21.409], [3.867, 6.38, 24.564], [1.193, 8.149, 18.985], [2.115, 3.795, 23.464], [2.542, 8.504, 17.575], [9.114, 9.047, 23.464], [0.353, 3.871, 19.649], [5.618, 5.235, 24.988], [7.352, 2.001, 20.924], [2.187, 4.773, 19.692], [7.363, 7.635, 22.98], [0.367, 6.382, 24.564], [0.362, 7.634, 22.98], [9.115, 7.676, 24.937], [8.897, 0.309, 16.69], [10.148, 9.33, 16.061], [5.617, 10.485, 24.987], [3.724, 2.003, 20.816], [8.795, 3.328, 16.892], [9.432, 6.487, 20.741], [7.647, 3.315, 19.296], [2.112, 7.675, 24.939], [9.058, 1.082, 21.191], [2.114, 9.046, 23.466], [7.367, 6.382, 24.563], [3.86, 7.634, 22.981], [1.418, 9.864, 16.787], [0.365, 1.132, 24.562], [0.365, 10.16, 23.174], [0.22, 2.102, 20.848], [5.556, 8.525, 21.27], [9.032, 3.614, 21.406], [1.972, 1.128, 20.725], [0.361, 2.384, 22.978], [4.119, 5.779, 19.909], [7.168, 0.827, 19.058], [9.023, 4.807, 19.767], [7.619, 7.644, 20.821], [9.115, 10.485, 24.988], [3.858, 2.384, 22.978], [5.7, 4.596, 19.366], [0.367, 4.911, 23.174], [2.116, 10.484, 24.988], [5.555, 3.46, 21.102], [5.612, 2.427, 24.933], [1.856, 6.345, 20.86], [3.636, 7.56, 20.861], [2.118, 5.234, 24.989], [3.865, 1.133, 24.562], [9.112, 2.427, 24.933], [3.865, 4.91, 23.174], [5.613, 7.676, 24.936], [9.115, 3.798, 23.462], [9.994, 1.556, 18.853], [7.366, 1.133, 24.56], [3.864, 10.16, 23.174], [3.589, 3.307, 19.023], [5.547, 0.818, 21.085], [5.614, 9.048, 23.463], [5.621, 9.884, 19.608], [7.36, 2.386, 22.977], [7.108, 5.765, 20.139], [0.436, 7.904, 20.804], [9.116, 5.235, 24.988], [9.173, 8.869, 21.337], [7.366, 4.912, 23.172], [3.94, 8.696, 19.169], [10.3, 9.905, 14.259], [6.014, 7.069, 15.468], [5.716, 2.607, 14.194], [0.25, 6.002, 17.111], [0.67, 7.353, 16.512], [5.848, 4.342, 14.241], [5.715, 0.935, 16.505], [8.491, 1.591, 17.925], [3.586, 1.953, 13.907], [2.073, 0.986, 13.893], [5.222, 10.263, 15.618], [5.866, 6.042, 17.772], [4.826, 5.012, 15.752], [9.605, 3.191, 14.56], [9.584, 5.968, 18.074], [4.39, 2.192, 17.476], [4.26, 9.442, 16.417], [1.484, 5.321, 17.689], [10.14, 5.195, 15.822], [9.009, 4.11, 15.618], [4.245, 0.88, 18.848], [8.522, 8.069, 16.032], [5.084, 6.335, 16.525], [3.432, 2.406, 15.856], [6.489, 9.525, 15.1], [5.756, 3.341, 17.648], [4.579, 0.334, 14.327], [2.34, 3.593, 21.327]]}, "structure_after_r2SCAN": {"cell_angstrom": [10.5, 10.5, 30.0], "elements": "Si O O Si Si O O O O Si O O O Si O Si O Si O O O O Si O Si Si Si Si O O Si O O O Si Si Si Si O O O O Si O O O Si O O O O O O O O Si O O O O O O O O O Si O Si O Si O Si O O O Hf O O Hf O Hf Hf Hf O O Hf Hf O Hf O O O Hf O Hf O O O O O Hf Hf O O Hf O Hf O O O O O O Hf Hf O O Hf O O O O O Hf O Hf O O O Hf O Hf O O O Hf Hf O O Hf O O O O O O O P O Nb O Nb Nb O P O O O O Nb O O O P O O P O O O O O", "tags": "0111101011101010110111000111001100110100100001010011111111011110001000012122112121212112222112111121222122111121111221221211222222122112121121211111111111111111111111111111", "positions_angstrom": [[6.169, 8.598, 8.392], [0.78, 10.28, 11.484], [9.834, 3.192, 9.519], [9.89, 10.021, 10.745], [7.368, 8.2, 15.04], [3.147, 6.063, 6.633], [2.412, 5.162, 11.178], [7.966, 6.501, 5.89], [5.101, 8.307, 9.554], [7.831, 8.333, 12.021], [7.784, 4.801, 15.102], [3.481, 0.656, 8.053], [6.655, 4.842, 12.568], [1.668, 5.991, 7.323], [6.27, 8.663, 11.826], [1.436, 3.488, 6.024], [1.983, 9.168, 13.304], [0.945, 10.566, 13.12], [7.749, 8.847, 8.584], [1.472, 3.862, 13.311], [5.055, 1.197, 10.06], [1.367, 7.518, 11.26], [9.06, 3.06, 6.37], [9.16, 4.525, 7.014], [2.323, 1.757, 8.241], [9.399, 4.354, 10.521], [6.368, 4.848, 10.959], [1.423, 6.204, 10.327], [2.502, 4.258, 5.011], [5.231, 5.897, 5.233], [8.849, 7.881, 9.301], [7.819, 4.664, 10.267], [0.892, 1.212, 8.762], [1.892, 6.64, 8.803], [5.177, 7.769, 11.048], [10.518, 3.121, 13.115], [6.396, 6.218, 6.377], [2.352, 7.849, 12.516], [6.425, 4.864, 7.314], [9.197, 1.808, 7.403], [7.866, 7.763, 13.549], [5.918, 7.503, 7.233], [6.14, 3.351, 6.737], [2.119, 2.193, 6.688], [5.834, 2.175, 7.807], [3.014, 2.757, 9.396], [3.899, 4.96, 5.66], [3.848, 7.888, 11.9], [10.445, 3.09, 5.429], [4.702, 3.563, 5.988], [2.326, 6.474, 13.446], [3.709, 2.183, 11.995], [10.436, 5.568, 10.256], [9.6, 3.923, 12.067], [5.623, 6.243, 10.783], [4.224, 2.522, 10.496], [5.295, 3.735, 10.523], [9.164, 0.722, 9.923], [7.493, 2.953, 5.855], [3.956, 4.342, 13.401], [8.267, 7.353, 10.764], [10.1, 8.825, 9.652], [0.091, 1.583, 12.855], [9.209, 6.753, 8.221], [0.376, 6.528, 6.403], [5.028, 0.92, 8.471], [8.776, 9.614, 11.863], [9.854, 1.72, 8.886], [5.696, 10.062, 7.971], [9.309, 6.097, 6.773], [1.32, 4.409, 7.384], [2.558, 4.994, 12.818], [7.506, 10.355, 23.128], [7.247, 8.834, 19.195], [2.252, 2.619, 24.894], [5.756, 3.991, 23.418], [3.815, 7.117, 16.708], [2.305, 9.026, 21.362], [4.008, 6.574, 24.521], [1.286, 8.372, 18.915], [2.256, 3.989, 23.421], [2.663, 8.689, 17.527], [9.255, 9.241, 23.421], [0.496, 4.056, 19.61], [5.758, 5.429, 24.944], [7.486, 2.184, 20.89], [2.325, 4.96, 19.64], [7.504, 7.829, 22.937], [0.508, 6.576, 24.521], [0.503, 7.828, 22.936], [9.255, 7.87, 24.894], [9.062, 0.462, 16.69], [10.256, 9.458, 16.025], [5.757, 10.679, 24.944], [3.866, 2.196, 20.786], [8.954, 3.498, 16.881], [9.569, 6.682, 20.663], [7.788, 3.49, 19.257], [2.253, 7.869, 24.896], [9.199, 1.282, 21.174], [2.255, 9.24, 23.422], [7.507, 6.576, 24.52], [4.0, 7.828, 22.938], [1.548, 10.02, 16.685], [0.506, 1.326, 24.519], [0.505, 10.354, 23.13], [0.354, 2.301, 20.812], [5.695, 8.72, 21.229], [9.178, 3.811, 21.362], [2.117, 1.333, 20.701], [0.502, 2.577, 22.934], [4.261, 5.95, 19.893], [7.327, 0.99, 19.046], [9.165, 4.992, 19.718], [7.754, 7.826, 20.776], [9.256, 10.679, 24.944], [3.999, 2.577, 22.935], [5.844, 4.776, 19.32], [0.507, 5.105, 23.131], [2.256, 10.678, 24.945], [5.695, 3.648, 21.063], [5.753, 2.621, 24.89], [1.977, 6.551, 20.764], [3.771, 7.738, 20.823], [2.258, 5.428, 24.946], [4.006, 1.327, 24.519], [9.253, 2.621, 24.89], [4.006, 5.104, 23.131], [5.753, 7.87, 24.892], [9.256, 3.991, 23.418], [10.141, 1.728, 18.832], [7.506, 1.327, 24.517], [4.005, 10.353, 23.131], [3.718, 3.492, 18.962], [5.681, 1.001, 21.051], [5.755, 9.241, 23.42], [5.75, 10.058, 19.572], [7.501, 2.58, 22.934], [7.246, 5.946, 20.09], [0.564, 8.111, 20.75], [9.257, 5.429, 24.944], [9.298, 9.059, 21.286], [7.507, 5.106, 23.128], [4.064, 8.867, 19.134], [10.351, 9.994, 14.214], [6.085, 7.227, 15.436], [5.804, 2.698, 14.18], [0.374, 6.148, 17.038], [0.784, 7.501, 16.442], [5.928, 4.427, 14.218], [5.835, 1.106, 16.454], [8.637, 1.756, 17.906], [3.642, 2.036, 13.898], [2.151, 1.041, 13.867], [5.352, 10.419, 15.593], [5.944, 6.204, 17.73], [4.909, 5.156, 15.716], [9.712, 3.287, 14.552], [9.716, 6.125, 18.012], [4.5, 2.375, 17.442], [4.411, 9.597, 16.421], [1.61, 5.475, 17.616], [10.247, 5.345, 15.75], [9.122, 4.245, 15.58], [4.384, 1.067, 18.81], [8.613, 8.211, 16.004], [5.162, 6.483, 16.479], [3.529, 2.539, 15.802], [6.608, 9.674, 15.061], [5.89, 3.488, 17.608], [4.672, 0.438, 14.298], [2.491, 3.804, 21.281]]}, "run_times": ["melt and quench of 2 cells with the learned potential PET-MAD, 64 runs (172 atoms): 2,159 to 6,848 s each on 4 vCPUs (AMD EPYC, Intel Xeon).", "r²SCAN relaxation, 127 runs (172 atoms): 137 to 785 s each on 16 vCPUs (AMD EPYC, Intel Xeon).", "HSE06 single point, 4 runs (172 atoms): 536 to 922 s each on 16 vCPUs (AMD EPYC, Intel Xeon)."]}